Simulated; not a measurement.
{"subject": "Diffusion of W in place of Al, with one Al vacancy, along the Σ3 (112)[1-10] symmetric tilt boundary of IrAl (CsCl type)", "series": ["Vacancies, alone or with a guest, diffusing along the Σ3 (112)[1-10] symmetric tilt boundary of IrAl (CsCl type), in which the moving element changes", "Diffusion of W in place of Al, with one Al vacancy, along grain boundaries of IrAl (CsCl type), in which the boundary changes"], "method": "Plane-wave PAW r²SCAN, at a cutoff of 570 eV, with no spin–orbit coupling, zero-point energy, tunnelling or entropy. The periodic cell has 160 sites and one defect, 9.9 Å from its images. Its size is fixed, as are the atoms at its second boundary, 12.4 Å away. The perfect crystal's cell has 128 sites, and meshes that are about as dense. A learned potential proposed the defect's forms and the hops between them, some of several atoms at once, within about 4.5 Å of the boundary. An optimiser of ours then relaxed on r²SCAN's forces the forms that might be lowest, and the forms and saddles of the lowest routes, aiming at 0.03 eV/Å, on 4 k-points and with a Gaussian smearing of 0.25 eV. Those runs had no spin. It passed by those of the host's hops that the potential, corrected by the case's DFT results, put about 0.3 eV or more under their route's top. Hops in which atoms pass from site to site in a ring round the cell, or that take an antisite about half its width from the rest of the defect, were left out. Each relaxed hop was traced from end to end, in steps that move no atom by more than about 1 Å, so a short one may have no points but its ends and its top. No frequencies were calculated. Each energy is a single point on 27 k-points, with a search for lower electronic states, extrapolated from a smearing of 0.15 eV. There the program solves a few k-points and interpolates to the rest, and the search's trials take a coarser mesh. The other methods are such single points on r²SCAN's deciding structures, on 27 k-points, scaled to their own volume of IrAl: PBEsol (330 eV, lengths × 0.9984) and RPBE (330 eV, lengths × 1.0128). Lengths, charges and moments are r²SCAN's. A route is a chain of hops that carries W on without end, at least partly along the named direction, and its migration barrier is its highest point over that defect's lowest form. A guest and its vacancy or extra atom travel together, within about half the cell's width, so routes on which they part are left out. Of the host's atoms only Al was sent from site to site, so forms and routes with antisites weren't sought, though any that turned up count. They could raise or lower the barrier. Each migration barrier counts from the lowest state in its own cell, so where the boundary binds the mover it can have a higher one than the crystal and still carry more.", "known_errors": "In random cases without a gap, a second search, twice as hard and on another potential, changed the easiest direction's value by 0.03 eV on average (2% of the mean value), and by over 0.1 eV in 4 of 32, and the other direction's by 0.02 eV on average (1% of the mean value), and by over 0.1 eV in 3 of 32. In tests, mostly of metals' grain boundaries, a new search in a cell of about twice the area changed the easiest direction's value by 0.15 eV on average (8% of the mean value), and by over 0.1 eV in 7 of 12, and the other direction's by 0.13 eV on average (6% of the mean value), and by over 0.1 eV in 3 of 11. One ordered boundary or interface at 0 K isn't a real one, which is more disordered and has many routes. Perfect IrAl is barely stable against vacancies, and in r²SCAN slightly unstable. ", "lab_check": "Too few measurements could be compared to pass or fail our migration barriers in conducting compounds. The mean error of r²SCAN was 1.56 eV for 3 loosely measured activation energies of guests in films of TiN (205% of their size, with all of ours too high). Such measurements disagree widely, and a film may have open gaps between its grains.", "clean_boundary": {"method": "r²SCAN", "crystal": "CsCl type", "sigma": 3, "disorientation_deg": 60.0, "energy_J_m2": 0.603, "excess_volume_A": 0.17, "work_of_separation_J_m2": 4.16, "roomiest_hole_radius_A": 1.9, "roomiest_hole_radius_in_the_bulk_A": 1.67, "repeat_in_coincidence_cells": 1, "found_by": "A search of 1,282 trials on interatomic potentials, ranked by the learned PET-MAD, varied the grains' slide, the boundary's number of atoms and its repeat, at the crystal's composition. r²SCAN relaxed the lowest candidates, and this is the lowest of those that ended soundly, or the simplest that ties with it."}, "doubts": ["Some of these results are doubtful; see the notes after them."], "in_the_perfect_crystal": [{"defect": "W in place of Al, with one Al vacancy", "searched": {"PET-MAD": {"starts": 20, "forms": 5, "paths": 5}, "r²SCAN": {"forms": 3, "paths": 1}}, "forms": [{"form": "A", "W": {"neighbours_A": {"Ir": [2.56, 2.56, 2.56, 2.56, 2.65, 2.65, 2.65, 2.65], "Al": [3.02, 3.02, 3.02, 3.02, 3.11]}, "next_atom_beyond_those_A": 4.16, "Voronoi_volume_A3": 14.0, "from_the_nearest_Al_site_A": 0.08, "Bader_charge_e": 1.27}, "emptiest_Al_site_before_it_was_emptied": {"neighbours_A": {"Ir": [2.59, 2.59, 2.59, 2.59, 2.59, 2.59, 2.59, 2.59], "Al": [2.99, 2.99, 2.99, 2.99, 2.99, 2.99]}, "next_atom_beyond_those_A": 4.23, "Voronoi_volume_A3": 13.4}, "nearest_atom_to_that_site_now_A": 2.59, "W_to_that_A": 2.91, "over_the_lowest_form_eV": {"r²SCAN": 0.0}}], "main_hops": [{"hop": 1, "between_forms": ["A", "A"], "atoms_that_move_A": [["W", 2.83]], "W_at_the_top": {"neighbours_A": {"Ir": [2.27, 2.42, 2.42]}, "next_atom_beyond_those_A": 2.76, "Voronoi_volume_A3": 17.5, "Bader_charge_e": 1.1}, "top_over_its_two_ends_eV": {"r²SCAN": [4.05, 4.05]}, "top_over_the_lowest_form_eV": {"r²SCAN": 4.05}}], "lowest_route_in_any_direction": {"hops_in_a_repeat": 5, "repeat_A": 2.99, "highest_hop": 1, "migration_barrier_eV": {"r²SCAN": 4.05, "PBEsol": 3.97, "RPBE": 3.6}}}], "at_the_boundary": [{"defect": "W in place of Al, with one Al vacancy", "searched": {"PET-MAD": {"starts": 76, "forms": 64, "paths": 141}, "r²SCAN": {"forms": 24, "paths": 13, "further_tops_looked_at": 1}}, "forms": [{"form": "A", "W": {"height_A": 0.05, "neighbours_A": {"Ir": [2.52, 2.59, 2.63, 2.64, 2.65, 2.68, 2.68, 2.68], "Al": [2.95, 3.01, 3.05, 3.11, 3.16]}, "next_atom_beyond_those_A": 4.11, "Voronoi_volume_A3": 14.5, "from_the_nearest_Al_site_A": 0.08, "Bader_charge_e": 1.24}, "emptiest_Al_site_before_it_was_emptied": {"height_A": 1.33, "neighbours_A": {"Ir": [2.58, 2.58, 2.58, 2.58, 2.61, 2.65, 2.65], "Al": [2.67, 2.95, 2.95, 2.98, 3.03, 3.03]}, "next_atom_beyond_those_A": 3.73, "Voronoi_volume_A3": 13.9}, "nearest_atom_to_that_site_now_A": 2.37, "W_to_that_A": 2.96, "over_the_lowest_form_eV": {"r²SCAN": 0.0}}, {"form": "B", "W": {"height_A": 0.02, "neighbours_A": {"Ir": [2.54, 2.63, 2.64, 2.64, 2.65, 2.66, 2.67, 2.68], "Al": [3.01, 3.01, 3.02, 3.03, 3.13, 3.15]}, "next_atom_beyond_those_A": 4.17, "Voronoi_volume_A3": 14.2, "from_the_nearest_Al_site_A": 0.07, "Bader_charge_e": 1.23}, "emptiest_Al_site_before_it_was_emptied": {"height_A": 1.33, "neighbours_A": {"Ir": [2.58, 2.58, 2.58, 2.58, 2.61, 2.65, 2.65], "Al": [2.67, 2.95, 2.95, 2.98, 3.03, 3.03]}, "next_atom_beyond_those_A": 3.73, "Voronoi_volume_A3": 13.9}, "nearest_atom_to_that_site_now_A": 2.34, "W_to_that_A": 4.33, "over_the_lowest_form_eV": {"r²SCAN": 0.03}}, {"form": "C", "W": {"height_A": 1.19, "neighbours_A": {"Ir": [2.52, 2.58, 2.6, 2.65, 2.67, 2.7, 2.71], "Al": [2.61, 3.01, 3.03, 3.08, 3.14]}, "next_atom_beyond_those_A": 3.54, "Voronoi_volume_A3": 14.9, "from_the_nearest_Al_site_A": 0.19, "Bader_charge_e": 0.95}, "emptiest_Al_site_before_it_was_emptied": {"height_A": 0.0, "neighbours_A": {"Ir": [2.59, 2.59, 2.66, 2.66, 2.67, 2.67, 2.67, 2.67], "Al": [3.03, 3.03, 3.03, 3.03, 3.06, 3.06]}, "next_atom_beyond_those_A": 4.23, "Voronoi_volume_A3": 14.3}, "nearest_atom_to_that_site_now_A": 2.59, "W_to_that_A": 2.86, "over_the_lowest_form_eV": {"r²SCAN": 1.04}}, {"form": "D", "W": {"height_A": 0.94, "neighbours_A": {"Ir": [2.45, 2.49, 3.05, 3.06, 3.08, 3.08], "Al": [2.69, 2.69, 2.72, 2.77, 2.77, 2.82]}, "next_atom_beyond_those_A": 3.37, "Voronoi_volume_A3": 15.6, "from_the_nearest_Al_site_A": 2.45, "Bader_charge_e": 0.13}, "antisites": ["Ir on Al, 3.7 Å from the empty site", "W on Ir, 2.7 Å from the empty site"], "atoms_between_sites": ["Ir"], "element_of_the_empty_site": "Ir", "emptiest_Al_site_before_it_was_emptied": {"height_A": 1.33, "neighbours_A": {"Ir": [2.58, 2.58, 2.58, 2.58, 2.61, 2.65, 2.65], "Al": [2.67, 2.95, 2.95, 2.98, 3.03, 3.03]}, "next_atom_beyond_those_A": 3.73, "Voronoi_volume_A3": 13.9}, "nearest_atom_to_that_site_now_A": 0.39, "W_to_that_A": 2.7, "host_atoms_well_off_their_sites": 2, "over_the_lowest_form_eV": {"r²SCAN": 2.07}}, {"form": "E", "W": {"height_A": 1.01, "neighbours_A": {"Ir": [2.45, 2.65, 2.87, 2.87, 3.07, 3.27, 3.27], "Al": [2.64, 2.71, 2.71, 2.74, 2.74, 2.87]}, "next_atom_beyond_those_A": 3.77, "Voronoi_volume_A3": 15.4, "from_the_nearest_Al_site_A": 2.33, "Bader_charge_e": 0.07}, "antisites": ["Ir on Al, 2.6 Å from the empty site", "Ir on Al, 3.8 Å from the empty site", "W on Ir, 2.7 Å from the empty site"], "element_of_the_empty_site": "Ir", "emptiest_Al_site_before_it_was_emptied": {"height_A": 1.33, "neighbours_A": {"Ir": [2.58, 2.58, 2.58, 2.58, 2.61, 2.65, 2.65], "Al": [2.67, 2.95, 2.95, 2.98, 3.03, 3.03]}, "next_atom_beyond_those_A": 3.73, "Voronoi_volume_A3": 13.9}, "nearest_atom_to_that_site_now_A": 0.57, "W_to_that_A": 2.89, "host_atoms_well_off_their_sites": 2, "over_the_lowest_form_eV": {"r²SCAN": 2.31}}], "main_hops": [{"hop": 1, "between_forms": ["E", "D"], "atoms_that_move_A": [["W", 1.98]], "W_at_the_top": {"height_A": 0.25, "neighbours_A": {"Ir": [2.42, 2.44, 2.74, 2.75], "Al": [2.67, 2.67, 2.69]}, "next_atom_beyond_those_A": 3.07, "Voronoi_volume_A3": 16.2, "Bader_charge_e": 0.35, "moment_muB": 0.94}, "top_over_its_two_ends_eV": {"r²SCAN": [0.8, 1.04]}, "top_over_the_lowest_form_eV": {"r²SCAN": 3.12}}, {"hop": 2, "between_forms": ["A", "C"], "atoms_that_move_A": [["W", 2.79]], "W_at_the_top": {"height_A": 0.51, "neighbours_A": {"Ir": [2.4, 2.46, 2.5, 2.66], "Al": [2.52]}, "next_atom_beyond_those_A": 3.18, "Voronoi_volume_A3": 18.2, "Bader_charge_e": 0.8, "moment_muB": 0.83}, "top_over_its_two_ends_eV": {"r²SCAN": [3.28, 2.24]}, "top_over_the_lowest_form_eV": {"r²SCAN": 3.28}}], "lowest_route_along_[1-10]": {"hops_in_a_repeat": 6, "repeat_A": {"[1-10]": 4.23, "[11-1]": 0.0}, "highest_hop": 2, "migration_barrier_eV": {"r²SCAN": 3.28, "PBEsol": 3.42, "RPBE": 3.13}}, "lowest_route_along_[11-1]": {"hops_in_a_repeat": 16, "repeat_A": {"[1-10]": 0.0, "[11-1]": 5.18}, "highest_hop": 1, "migration_barrier_eV": {"r²SCAN": 3.12, "PBEsol": 2.9, "RPBE": 2.79}}}], "result": {"in the perfect crystal": {"migration_barrier_eV": {"r²SCAN": 4.05, "PBEsol": 3.97, "RPBE": 3.6}}, "along [1-10]": {"migration_barrier_eV": {"r²SCAN": 3.28, "PBEsol": 3.42, "RPBE": 3.13}}, "along [11-1]": {"migration_barrier_eV": {"r²SCAN": 3.12, "PBEsol": 2.9, "RPBE": 2.79}}, "segregation_energy_eV_negative_if_bound": {"r²SCAN": -0.71, "PBEsol": -0.77, "RPBE": -0.68}, "easiest_top_over_the_lowest_state_in_the_perfect_crystal_eV": {"r²SCAN": 2.41, "PBEsol": 2.13, "RPBE": 2.11}, "easiest_direction_less_the_perfect_crystal_eV": {"r²SCAN": -0.93, "PBEsol": -1.07, "RPBE": -0.81}, "agreement": "The methods agree on the sign. In r²SCAN, PBEsol and RPBE the migration barrier is lower along the boundary. They span 0.26 eV, or 24% of the largest.", "with_the_segregation_energy_counted": {"about": "That difference plus the segregation energy is the change in the activation energy of the flux that this defect carries, while it's dilute and in equilibrium with the perfect crystal. A strongly bound one soon fills its sites, and then gains less. Another defect may carry more.", "easiest_direction_less_the_perfect_crystal_eV": {"r²SCAN": -1.64, "PBEsol": -1.84, "RPBE": -1.49}, "agreement": "The methods agree on the sign. In r²SCAN, PBEsol and RPBE that flux has a lower activation energy along the boundary. They span 0.35 eV, or 19% of the largest."}, "log10_rates": {"about": "The common logarithm of (kT/h) exp(−E/kT), per second, with that migration barrier as E. The prefactor is assumed, and entropies and correlation are left out, so it may be off by a few powers of ten. It's for a defect that is already there.", "at_100_C": {"easiest direction": {"r²SCAN": -29.2, "PBEsol": -26.3, "RPBE": -24.8, "spread": 4.4}, "perfect crystal": {"r²SCAN": -41.8, "PBEsol": -40.7, "RPBE": -35.7, "spread": 6.1}}, "at_400_C": {"easiest direction": {"r²SCAN": -10.2, "PBEsol": -8.6, "RPBE": -7.7, "spread": 2.5}, "perfect crystal": {"r²SCAN": -17.2, "PBEsol": -16.6, "RPBE": -13.8, "spread": 3.4}}}}, "structures": {"of": "W in place of Al, with one Al vacancy, at the boundary, relaxed in r²SCAN", "cell_A": [[8.4672, 5.1851, 0.0], [-8.4672, 5.1851, 0.0], [0.0, 0.0, 24.7844]], "boundary_at_z_A": 12.39, "symbols": "Ir Ir Ir Ir Ir Ir Ir Ir Ir Ir Ir Ir Al Al Al Al Al Al Al Al Al Al Al Al Ir Ir Ir Ir Ir Ir Ir Ir Ir Ir Ir Ir Ir Ir Ir Ir Ir Ir Ir Ir Ir Ir Ir Ir Ir Ir Ir Ir Ir Ir Ir Ir Ir Ir Ir Ir Ir Ir Ir Ir Ir Ir Ir Ir Ir Ir Ir Ir Ir Ir Ir Ir Ir Ir Ir Ir Ir Ir Ir Ir Ir Ir Ir Ir Ir Ir Ir Ir Al Al Al Al Al Al Al Al Al Al Al Al Al Al Al Al Al Al Al Al Al Al Al Al Al Al Al Al Al Al Al Al Al Al Al Al Al Al Al Al Al Al Al Al Al Al Al Al Al Al Al Al Al Al Al Al Al Al Al Al Al Al Al Al Al Al W", "lowest_form_A": [[-2.12, 6.96, 0.0], [-4.23, 8.66, 1.37], [-4.23, 8.66, 23.42], [2.12, 1.78, 0.0], [0.0, 3.48, 1.37], [0.0, 3.48, 23.42], [2.12, 6.96, 0.0], [0.0, 8.66, 1.37], [0.0, 8.66, 23.42], [6.35, 6.96, 0.0], [4.23, 8.66, 1.37], [4.23, 8.66, 23.42], [-2.12, 9.56, 0.0], [-4.23, 6.09, 1.33], [-4.23, 6.09, 23.45], [2.12, 4.37, 0.0], [0.0, 0.9, 1.33], [0.0, 0.9, 23.45], [2.12, 9.56, 0.0], [0.0, 6.09, 1.33], [0.0, 6.09, 23.45], [6.35, 9.56, 0.0], [4.23, 6.09, 1.33], [4.23, 6.09, 23.45], [-2.12, 5.2, 2.52], [-4.24, 6.92, 3.78], [-2.12, 8.65, 4.98], [-4.23, 5.19, 6.19], [-2.11, 6.91, 7.4], [-4.24, 8.63, 8.63], [-2.12, 10.37, 9.86], [-4.19, 6.89, 11.03], [-2.1, 8.6, 12.4], [-4.17, 6.87, 13.75], [-2.11, 10.34, 14.92], [-4.24, 8.62, 16.16], [-2.11, 6.9, 17.37], [-4.23, 5.18, 18.59], [-2.12, 8.64, 19.8], [-4.23, 6.92, 21.0], [-2.12, 5.2, 22.26], [2.12, 0.02, 2.53], [-0.0, 1.74, 3.78], [2.11, 3.46, 4.99], [-0.0, 0.01, 6.2], [2.12, 1.73, 7.43], [-0.01, 3.46, 8.62], [2.11, 5.2, 9.88], [-0.01, 1.73, 11.05], [2.27, 3.38, 12.42], [-0.01, 1.7, 13.74], [2.1, 5.17, 14.89], [-0.0, 3.45, 16.14], [2.12, 1.72, 17.36], [0.0, -0.01, 18.58], [2.12, 3.46, 19.8], [0.0, 1.73, 21.0], [2.12, 0.01, 22.26], [2.12, 5.2, 2.52], [0.0, 6.92, 3.78], [2.12, 8.65, 4.98], [0.0, 5.2, 6.19], [2.11, 6.92, 7.41], [0.01, 8.64, 8.61], [2.12, 10.38, 9.86], [-0.04, 6.92, 11.03], [2.13, 8.6, 12.39], [-0.04, 6.84, 13.73], [2.12, 10.36, 14.92], [0.01, 8.62, 16.16], [2.12, 6.9, 17.36], [0.0, 5.18, 18.58], [2.12, 8.64, 19.8], [0.0, 6.92, 21.0], [2.12, 5.2, 22.26], [6.35, 5.2, 2.52], [4.23, 6.92, 3.78], [6.35, 8.65, 4.98], [4.22, 5.18, 6.2], [6.34, 6.9, 7.42], [4.24, 8.64, 8.61], [6.37, 10.36, 9.87], [4.25, 6.91, 11.03], [6.27, 8.6, 12.42], [4.24, 6.89, 13.76], [6.37, 10.34, 14.91], [4.24, 8.63, 16.17], [6.35, 6.9, 17.37], [4.23, 5.18, 18.58], [6.35, 8.64, 19.8], [4.24, 6.92, 21.0], [6.35, 5.2, 22.26], [-2.12, 7.79, 2.5], [-4.24, 9.52, 3.75], [-2.12, 6.05, 4.96], [-4.23, 7.78, 6.2], [-2.12, 9.51, 7.43], [-4.21, 6.04, 8.65], [-2.11, 7.8, 9.86], [-4.24, 9.5, 11.05], [-4.21, 9.48, 13.73], [-2.1, 7.77, 14.91], [-4.22, 6.02, 16.14], [-2.11, 9.5, 17.36], [-4.23, 7.77, 18.58], [-2.12, 6.04, 19.82], [-4.24, 9.51, 21.04], [-2.12, 7.78, 22.29], [2.12, 2.6, 2.5], [0.0, 4.33, 3.75], [2.12, 0.87, 4.98], [-0.0, 2.6, 6.23], [2.1, 4.32, 7.45], [-0.0, 0.88, 8.66], [2.06, 2.65, 9.93], [2.1, 0.82, 12.38], [0.06, 4.24, 13.43], [2.1, 2.58, 14.88], [0.0, 0.85, 16.13], [2.11, 4.32, 17.34], [0.0, 2.59, 18.57], [2.12, 0.86, 19.81], [0.0, 4.33, 21.04], [2.12, 2.6, 22.29], [2.12, 7.79, 2.5], [-0.0, 9.52, 3.75], [2.12, 6.05, 4.97], [0.0, 7.78, 6.2], [2.12, 9.51, 7.43], [0.01, 6.01, 8.68], [2.13, 7.78, 9.89], [0.01, 9.51, 11.05], [2.12, 5.98, 12.35], [0.01, 9.46, 13.72], [2.12, 7.76, 14.88], [0.01, 6.02, 16.13], [2.12, 9.5, 17.36], [0.0, 7.77, 18.58], [2.12, 6.04, 19.82], [0.0, 9.51, 21.04], [2.12, 7.78, 22.29], [6.35, 7.79, 2.5], [4.23, 9.52, 3.75], [6.35, 6.05, 4.97], [4.23, 7.78, 6.2], [6.36, 9.5, 7.41], [4.2, 6.03, 8.66], [6.39, 7.8, 9.91], [4.21, 9.47, 11.04], [6.36, 5.99, 12.38], [4.21, 9.46, 13.73], [6.36, 7.76, 14.89], [4.23, 6.02, 16.13], [6.36, 9.49, 17.37], [4.24, 7.77, 18.59], [6.35, 6.04, 19.82], [4.23, 9.51, 21.04], [6.35, 7.78, 22.29], [-2.1, 5.93, 12.35]], "top_of_the_easiest_route_A": [[-2.12, 6.96, 0.0], [-4.23, 8.66, 1.37], [-4.23, 8.66, 23.42], [2.12, 1.78, 0.0], [0.0, 3.48, 1.37], [0.0, 3.48, 23.42], [2.12, 6.96, 0.0], [0.0, 8.66, 1.37], [0.0, 8.66, 23.42], [6.35, 6.96, 0.0], [4.23, 8.66, 1.37], [4.23, 8.66, 23.42], [-2.12, 9.56, 0.0], [-4.23, 6.09, 1.33], [-4.23, 6.09, 23.45], [2.12, 4.37, 0.0], [0.0, 0.9, 1.33], [0.0, 0.9, 23.45], [2.12, 9.56, 0.0], [0.0, 6.09, 1.33], [0.0, 6.09, 23.45], [6.35, 9.56, 0.0], [4.23, 6.09, 1.33], [4.23, 6.09, 23.45], [-2.12, 5.2, 2.52], [-4.23, 6.92, 3.77], [-2.11, 8.65, 4.98], [-4.24, 5.18, 6.19], [-2.1, 6.9, 7.42], [-4.21, 8.61, 8.59], [-2.12, 10.34, 9.86], [-4.29, 6.88, 11.01], [-2.4, 8.48, 12.34], [-4.26, 6.88, 13.77], [-2.1, 10.32, 14.93], [-4.21, 8.59, 16.18], [-2.11, 6.88, 17.36], [-4.24, 5.17, 18.59], [-2.12, 8.63, 19.81], [-4.23, 6.91, 21.01], [-2.12, 5.2, 22.26], [2.12, 0.02, 2.52], [-0.0, 1.74, 3.77], [2.12, 3.46, 4.97], [-0.0, 0.01, 6.19], [2.12, 1.72, 7.4], [-0.0, 3.46, 8.62], [2.17, 5.14, 9.8], [-0.0, 1.76, 11.06], [2.12, 3.33, 12.42], [-0.0, 1.7, 13.77], [2.11, 5.16, 14.93], [-0.0, 3.44, 16.17], [2.12, 1.71, 17.38], [-0.0, 0.01, 18.62], [2.12, 3.45, 19.81], [-0.0, 1.74, 21.02], [2.12, 0.01, 22.26], [2.11, 5.2, 2.52], [-0.0, 6.92, 3.78], [2.11, 8.65, 4.98], [-0.0, 5.19, 6.21], [2.1, 6.91, 7.42], [-0.0, 8.61, 8.67], [2.11, 10.34, 9.86], [-0.0, 4.86, 11.36], [2.38, 8.48, 12.34], [-0.0, 9.17, 13.52], [2.09, 10.32, 14.93], [-0.0, 8.62, 16.24], [2.11, 6.88, 17.36], [-0.0, 5.16, 18.58], [2.12, 8.63, 19.81], [0.0, 6.91, 21.01], [2.12, 5.2, 22.26], [6.35, 5.2, 2.52], [4.23, 6.92, 3.77], [6.35, 8.65, 4.97], [4.24, 5.18, 6.18], [6.35, 6.9, 7.4], [4.21, 8.61, 8.59], [6.29, 10.32, 9.8], [4.28, 6.88, 11.0], [6.33, 8.52, 12.41], [4.25, 6.89, 13.77], [6.35, 10.34, 14.93], [4.21, 8.59, 16.18], [6.35, 6.89, 17.38], [4.24, 5.17, 18.59], [6.34, 8.63, 19.81], [4.23, 6.91, 21.01], [6.35, 5.2, 22.26], [-2.12, 7.78, 2.5], [-4.24, 9.52, 3.75], [-2.11, 6.05, 4.98], [-4.22, 7.77, 6.2], [-2.1, 9.49, 7.44], [-4.25, 6.04, 8.63], [-4.26, 9.46, 11.02], [-2.34, 5.86, 12.39], [-4.26, 9.46, 13.77], [-1.92, 7.7, 14.74], [-4.24, 6.0, 16.13], [-2.12, 9.48, 17.36], [-4.22, 7.76, 18.58], [-2.11, 6.04, 19.8], [-4.24, 9.51, 21.03], [-2.12, 7.78, 22.29], [2.12, 2.6, 2.5], [-0.0, 4.34, 3.76], [2.11, 0.87, 4.97], [-0.0, 2.61, 6.22], [2.12, 4.31, 7.42], [-0.0, 0.87, 8.66], [2.08, 2.58, 9.89], [-0.0, 4.31, 13.72], [2.09, 0.73, 12.42], [2.1, 2.55, 14.9], [-0.0, 0.82, 16.13], [2.13, 4.3, 17.35], [-0.0, 2.58, 18.58], [2.12, 0.86, 19.82], [-0.0, 4.33, 21.03], [2.12, 2.6, 22.29], [2.12, 7.78, 2.5], [-0.0, 9.52, 3.75], [2.11, 6.05, 4.98], [-0.0, 7.78, 6.22], [2.1, 9.5, 7.44], [-0.0, 6.04, 8.81], [2.06, 7.72, 9.95], [-2.07, 7.72, 9.95], [2.33, 5.86, 12.39], [-0.0, 9.61, 11.06], [1.91, 7.7, 14.74], [-0.0, 6.05, 16.05], [2.11, 9.48, 17.36], [-0.0, 7.76, 18.58], [2.11, 6.04, 19.8], [-0.0, 9.51, 21.04], [2.12, 7.78, 22.29], [6.35, 7.79, 2.5], [4.23, 9.52, 3.75], [6.35, 6.05, 4.97], [4.22, 7.77, 6.2], [6.35, 9.49, 7.42], [4.25, 6.04, 8.63], [6.39, 7.77, 9.89], [4.25, 9.47, 11.02], [6.37, 5.92, 12.42], [4.25, 9.46, 13.77], [6.36, 7.74, 14.89], [4.24, 6.0, 16.13], [6.33, 9.48, 17.35], [4.22, 7.75, 18.58], [6.35, 6.04, 19.82], [4.23, 9.51, 21.04], [6.35, 7.78, 22.29], [-0.0, 7.15, 12.15]]}, "notes_on_the_results": {"doubts": ["For W in place of Al, with one Al vacancy, at the boundary: in this narrow cell it can travel through its periodic image, by a closed row of displaced atoms or by leaving a part of itself behind, which is no lone defect's route. Such forms, and the hops whose proposed paths do so, were set aside. ", "For W in place of Al, with one Al vacancy, at the boundary: its route along [11-1] passes a form with an atom on another element's site, and such routes weren't sought systematically.", "For W in place of Al, with one Al vacancy, at the boundary: the final single point at its highest point along [1-10] is magnetic, which lowers it by 0.12 eV in r²SCAN, and it wasn't relaxed in that state.", "For W in place of Al, with one Al vacancy, at the boundary: the final single point at its highest point along [11-1] is magnetic, which lowers it by 0.08 eV in r²SCAN, and it wasn't relaxed in that state."]}, "run_times": ["search for forms and paths on the learned potential PET-MAD, 3 runs (159 atoms): 34 to 1,383 s each on 16 vCPUs (AMD EPYC, AMD EPYC 9755, Intel Xeon).", "force constants on the learned potential PET-MAD, from which DFT's optimiser starts, 13 runs (159 atoms): 39 to 458 s each on 8 vCPUs (AMD EPYC, AMD EPYC 9755, Intel Xeon).", "r²SCAN relaxations of forms, paths and saddles in the DFT code, 15 runs (159 atoms): 14 to 188 s each on one H100.", "search for forms and paths on the learned potential PET-MAD, 14 runs (127 to 159 atoms): 2 to 231 s each on 8 vCPUs (AMD EPYC, AMD EPYC 9755, Intel Xeon).", "r²SCAN single point, with a search for lower electronic states, in the DFT code, 9 runs (127 to 159 atoms): 40 to 63 s each on one H100.", "PBEsol stresses of the perfect crystal, for its lattice, in the DFT code (2 atoms): 8 s on 16 vCPUs (AMD EPYC).", "PBEsol single point, with a search for lower electronic states, in the DFT code, 6 runs (127 to 159 atoms): 18 to 26 s each on one H100.", "RPBE stresses of the perfect crystal, for its lattice, in the DFT code (2 atoms): 8 s on 16 vCPUs (AMD EPYC).", "RPBE single point, with a search for lower electronic states, in the DFT code, 6 runs (127 to 159 atoms): 19 to 30 s each on one H100.", "r²SCAN single point, with a search for lower electronic states, in the DFT code, 2 runs (128 to 160 atoms): 322 to 694 s each on 16 vCPUs (AMD EPYC).", "PBEsol single point, with a search for lower electronic states, in the DFT code, 2 runs (128 to 160 atoms): 93 to 241 s each on 16 vCPUs (AMD EPYC).", "RPBE single point, with a search for lower electronic states, in the DFT code, 2 runs (128 to 160 atoms): 83 to 266 s each on 16 vCPUs (AMD EPYC).", "r²SCAN relaxations of forms, paths and saddles in the DFT code, 3 runs (127 atoms): 432 to 2,486 s each on 8 vCPUs (AMD EPYC, AMD EPYC 9755, Intel Xeon 6975P-C)."]}